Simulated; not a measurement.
{"formula": "K6SbO5Br", "space_group": "F-43m", "property": "Mössbauer parameters", "of": {"nucleus": "121Sb"}, "method": {"name": "r²SCAN+rVV10", "program": "dft", "known_error": "In our tests its isomer shifts missed 16 measured ones by 0.5 mm/s on average, and its quadrupole couplings missed 83 measured ones of various elements, three of them Sb's, by 10% in the median."}, "notes": ["The parameters are for atoms at rest. Velocities are for the γ ray of 37.13 keV.", "The isomer shift is against InSb, from the density at the nucleus by a straight line that is fitted to the measured shifts of 16 sites. In our tests that line put InSb itself at +0.47 mm/s, and not at zero. How well it ranks similar crystals hasn't been tested.", "The values leave out spin–orbit coupling.", "The remaining notes are on the crystal's structure and ground state.", "The gap in r²SCAN+rVV10 is typically 20 to 30% too narrow, by our tests."], "structure": {"cell": {"a": 10.864}, "sites": [["K", "24f", 0.2366, 0, 0], ["Sb", "4c", 0.25, 0.25, 0.25], ["O", "4a", 0, 0, 0], ["O", "16e", 0.3501, 0.3501, 0.3501], ["Br", "4d", 0.75, 0.75, 0.75]], "relaxed_in": "r²SCAN+rVV10", "starting_structure": "a calculated one, made by putting other elements into a structure from the Materials Project or the Crystallography Open Database and relaxing it with the learned potential PET-OMat"}, "values": {"sites": {"Sb": {"isomer_shift_mm_per_s": 6.31, "quadrupole_coupling_mm_per_s": 0}}}, "ground_state": {"method": "r²SCAN+rVV10", "program": "dft", "energy_above_hull_meV_per_atom": 79, "magnetic_order": "none"}, "notes_on_the_results": {"notes": ["By Löwdin's projections, Sb's valence shell holds 1.03 s and 1.93 p electrons. These counts move charge from anions to cations, so they compare only between sites with like neighbours, and to about 0.03 electron. In a few test crystals an s electron was worth about −19 mm/s of shift, and a p electron +1."]}, "run_times": {"this_property": ["r²SCAN+rVV10 single point with electric field gradients (13 atoms, 5×5×5 k-mesh): 35 s on 4 vCPUs (Intel Xeon).", "r²SCAN+rVV10 single point (13 atoms, 5×5×5 k-mesh): 42 s on 4 vCPUs (Intel Xeon).", "Together these used 5.1 vCPU-minutes."]}}